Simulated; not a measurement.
{"material": "AlN with Zn on 16.7% of the cation sites and Hf on 16.7% of the cation sites, as a (0001) film at -1% biaxial strain", "series": ["AlN with 8 X on cation sites and 8 Hf on cation sites, in a cell of 48 formula units, as a film at -1% strain: the element X changes", "AlN with 8 Zn on cation sites and 8 X on cation sites, in a cell of 48 formula units, as a film at -1% strain: the element X changes", "AlN with n Zn on cation sites and n Hf on cation sites, in a cell of 48 formula units, as a film at -1% strain: the number n changes", "AlN with 8 Zn on cation sites and 8 Hf on cation sites, in a cell of 48 formula units, as a film: the strain changes"], "method": "Plane-wave PAW DFT in our DFT code, with static nuclei, in a neutral periodic cell of 48 formula units, Al32Zn8Hf8N48. Structures were searched with the learned potential PET-MAD, which also proposed the steps, and relaxed on r²SCAN+rVV10's forces at the k-point (¼, ¼, ¼). Values in r²SCAN, PBEsol and LDA are each relaxed again in that functional, on its own lattice, and HSE06's are single points on the r²SCAN+rVV10 structures. Energies, gaps and charges are taken on four k-points that include Γ, after a search for lower electronic states, which also tries spin in the main method, and in the others if the gap is narrow. A gap is between the last filled and the first empty level there, a defect's included. The smooth cutoff is centred at 570 eV, or 510 eV in HSE06. The film is a bulk cell with no surfaces, whose plane is held at this strain from the same composition's stress-free wurtzite phase (positive is tensile). Its height is free. The cations are in one fixed quasi-random arrangement. Coordinations are Hoppe's effective ones, with their weighted bond lengths. The dopants' and vacancies' sites aren't searched again in the reversed state, so it can differ in energy. Uniform reversal is a climbing elastic band on which the columns of atoms along c are held in step. The atoms are otherwise free. A barrier is its top over the starting state. That top wasn't tested for a second unstable direction, so a lower way may lie beside it. The polarisation is half the charge that a reversal moves along c, by Berry phases. Those phases, and the images' and the reversed state's energies, are at (¼, ¼, ¼). The steepest slope is the field along c at which the band's own path would run downhill throughout. Nothing is relaxed in a field, so it only estimates the intrinsic coercive field. Real films switch by nuclei and moving walls, at lower fields. The free path holds no atoms, and its barrier depends on the cell's size. It was searched with PET-MAD, on which its way between the saddles rests. The other methods have only the saddle that is highest in the main one.", "known_errors": ["The checks against measurements give mean differences, for r²SCAN+rVV10 unless another method is named. Our marks were set beforehand. A value's is in brackets, and changes between compositions or stresses have to be within 50% of their size, with 80% going the right way.", "The polarisation, against the remanent one of AlScN, AlBN, AlYN, AlGdN, GaScN and ZnMgO films: 7% off on 15 values (mark 10%); the changes are 37% off; 6 of 6 go the right way. This met our marks.", "The steepest slope of a uniform reversal's energy against its polarisation, in stress-free cells, against alloy films' coercive fields: 4.0 times as large on 9 values (mark 50%). This missed our marks. In clamped AlScN it's 6 times. Films switch by nuclei and moving walls.", "That slope's relative changes, against those of coercive fields: the changes are 39% off; 12 of 14 go the right way. This met our marks.", "Barriers have no measured values. Other dopants weren't checked, nor the effects of vacancies.", "VASP's r²SCAN+rVV10 differs by 1% on 6 barriers (of 228 meV per formula unit on average).", "In undoped crystals, on 24 barriers (of 409 meV per formula unit on average), the differences from the RPA are 3% for r²SCAN+rVV10, 4% for r²SCAN, 8% for PBEsol, 4% for LDA and 2% for HSE06.", "The free path is searched twice, the second time harder, and the lower sound one is kept. ", "Our DFT code warns that the Berry phases' mesh is coarse, but 2×2×4 k-points changed 7 polarisations by 0.2% at most.", "Another quasi-random arrangement of the dopants changed 12 uniform barriers by 4% on average, and 19 meV per formula unit at most."], "starting_state": {"r²SCAN+rVV10": {"a_A": 3.181, "c_A": 5.1, "c_over_a": 1.603, "mean_u": 0.3827, "least_and_most_buckling_of_a_column_A": [0.38, 0.7], "volume_per_cation_site_A3": 22.35, "by_element": {"Al": {"coordination": 3.9, "bond_A": 1.89, "bader_charge_e": 2.5}, "Zn": {"coordination": 3.9, "bond_A": 2.026, "bader_charge_e": 1.09}, "Hf": {"coordination": 4.0, "bond_A": 2.035, "bader_charge_e": 2.32}, "N": {"coordination": 3.8, "bond_A": 1.927, "bader_charge_e": -2.23}}, "mean_stress_in_the_plane_GPa": -3.6}, "gap_eV": {"r²SCAN+rVV10": 2.31, "HSE06": 3.1}}, "uniform_reversal": {"by the layered hexagonal structure": {"motion": "Each buckled layer flattens, and buckles the other way.", "barrier_meV_per_formula_unit": {"r²SCAN+rVV10": 383.6, "r²SCAN": 387.0, "PBEsol": 349.6, "LDA": 358.5, "HSE06": 387.5}, "polarisation_uC_per_cm2": {"r²SCAN+rVV10": 126.2, "r²SCAN": 126.1, "PBEsol": 125.5, "LDA": 127.3}, "steepest_slope_as_a_field_there_and_back_MV_per_cm": {"r²SCAN+rVV10": [32.1, 32.1], "r²SCAN": [32.2, 32.3], "PBEsol": [29.3, 29.3], "LDA": [30.4, 30.4]}, "reversed_state's_energy_meV_per_formula_unit": {"r²SCAN+rVV10": -8.2, "r²SCAN": -8.0, "PBEsol": -8.0, "LDA": -8.4}, "r²SCAN+rVV10": {"anions'_mean_travel_against_the_cations_A": 1.196, "effective_charge_of_an_anion_over_that_travel_e": -2.94, "images": {"charge_switched_uC_per_cm2": [0.0, 6.7, 19.8, 41.0, 67.4, 95.6, 125.0, 154.2, 182.8, 209.7, 231.7, 245.2, 252.4], "energy_meV_per_formula_unit": [0.0, 14.6, 64.3, 155.7, 266.3, 351.7, 383.6, 352.1, 266.0, 153.1, 58.6, 6.9, -8.2], "largest_force_left_eV_per_A": 0.03}}, "top": {"r²SCAN+rVV10": {"a_A": 3.181, "c_A": 4.68, "c_over_a": 1.471, "mean_u": 0.4992, "least_and_most_buckling_of_a_column_A": [-0.02, 0.01], "volume_per_cation_site_A3": 20.51, "by_element": {"Al": {"coordination": 3.3, "bond_A": 1.817, "bader_charge_e": 2.52}, "Zn": {"coordination": 3.2, "bond_A": 1.913, "bader_charge_e": 1.1}, "Hf": {"coordination": 4.1, "bond_A": 2.014, "bader_charge_e": 2.32}, "N": {"coordination": 3.3, "bond_A": 1.855, "bader_charge_e": -2.25}}, "mean_stress_in_the_plane_GPa": -30.9}, "gap_eV": {"r²SCAN+rVV10": 1.46, "HSE06": 2.29}}}}, "lowest_free_path_found": {"search": "PET-MAD relaxed 10 paths, towards 1 reversed state. The one that was kept, by its r²SCAN+rVV10 top, began as the route by the layered hexagonal structure, taken by single columns. It has 17 high summits in PET-MAD, of which r²SCAN+rVV10 refined 1.", "barrier_meV_per_formula_unit": {"r²SCAN+rVV10": 79.1, "r²SCAN": 75.4, "PBEsol": 77.0, "LDA": 80.1, "HSE06": 73.9}, "r²SCAN+rVV10": {"barrier_eV_per_cell": 3.8, "barrier_over_the_lowest_uniform_one": 0.21, "columns_at_the_top": {"under a fifth of the way": 7, "on their way": 1, "over four fifths of the way": 16}}, "top": {"r²SCAN+rVV10": {"a_A": 3.181, "c_A": 5.158, "c_over_a": 1.621, "mean_u": 0.5403, "least_and_most_buckling_of_a_column_A": [-0.73, 0.69], "volume_per_cation_site_A3": 22.61, "by_element": {"Al": {"coordination": 3.9, "bond_A": 1.879, "bader_charge_e": 2.5}, "Zn": {"coordination": 3.9, "bond_A": 2.021, "bader_charge_e": 1.09}, "Hf": {"coordination": 4.0, "bond_A": 2.043, "bader_charge_e": 2.34}, "N": {"coordination": 3.8, "bond_A": 1.918, "bader_charge_e": -2.24}}, "mean_stress_in_the_plane_GPa": -5.1}, "gap_eV": {"r²SCAN+rVV10": 2.29, "HSE06": 3.07}}}, "changes": {"from": "AlN with Zn on 16.7% of the cation sites and Hf on 16.7% of the cation sites, as a (0001) film at 0% biaxial strain", "the barrier to uniform reversal by the layered hexagonal structure, in meV per formula unit": {"r²SCAN+rVV10": 66.7, "r²SCAN": 64.8, "PBEsol": 65.4, "LDA": 68.5, "HSE06": 65.5, "methods_agree_on_the_sign": "yes"}, "the barrier on the lowest free path found, in meV per formula unit": {"r²SCAN+rVV10": 4.6, "r²SCAN": 4.0, "PBEsol": 4.8, "LDA": 5.2, "HSE06": 3.8, "methods_agree_on_the_sign": "yes"}, "the polarisation that reverses by the layered hexagonal structure, in μC/cm²": {"r²SCAN+rVV10": 5.7, "r²SCAN": 5.5, "PBEsol": 5.9, "LDA": 6.1, "methods_agree_on_the_sign": "yes"}}, "r²SCAN+rVV10_structure_at_the_top_by_the_layered_hexagonal_structure": {"cell_A": [[9.544, 0.0, 0.0], [0.0, 11.021, 0.0], [0.0, 0.0, 9.361]], "fractional_positions": {"Al": "0.9922 0.0147 0.9755; 0.1626 0.2460 0.9686; 0.9963 0.1646 0.2302; 0.9860 0.0047 0.4671; 0.1596 0.2459 0.4742; 0.9971 0.1664 0.7121; 0.1632 0.4114 0.7163; 0.0029 0.6802 0.2189; 0.1660 0.9332 0.2235; 0.9964 0.5016 0.4723; 0.9952 0.6694 0.7205; 0.1609 0.9339 0.7178; 0.3292 0.1685 0.2305; 0.5018 0.4013 0.2233; 0.5036 0.2428 0.4847; 0.3405 0.4943 0.9608; 0.5060 0.7448 0.9378; 0.4956 0.9261 0.2307; 0.5127 0.7511 0.4994; 0.5002 0.9183 0.7133; 0.8300 0.2447 0.9517; 0.6618 0.1561 0.2298; 0.6687 0.9937 0.4752; 0.8273 0.2457 0.4894; 0.6681 0.1565 0.7138; 0.8382 0.4139 0.7143; 0.6651 0.4974 0.9433; 0.8312 0.9248 0.1998; 0.6714 0.5007 0.4971; 0.8317 0.7570 0.4797; 0.6780 0.6687 0.7251; 0.8313 0.9201 0.7448", "Zn": "0.1632 0.4103 0.2239; 0.3378 0.0023 0.9675; 0.3393 0.0115 0.4772; 0.3254 0.1609 0.7171; 0.5045 0.4123 0.7208; 0.3349 0.6657 0.7175; 0.6532 0.9915 0.9719; 0.8286 0.7572 0.9633", "Hf": "0.0043 0.4976 0.9713; 0.1778 0.7658 0.9538; 0.1694 0.7611 0.4828; 0.4972 0.2439 0.9538; 0.3398 0.6640 0.2157; 0.3390 0.4866 0.4809; 0.8321 0.4079 0.2309; 0.6748 0.6705 0.2116", "N": "0.9962 0.0041 0.2173; 0.1559 0.2433 0.2280; 0.9916 0.1677 0.4768; 0.1477 0.4119 0.4903; 0.9927 0.0043 0.7243; 0.1558 0.2500 0.7141; 0.9952 0.1768 0.9650; 0.1822 0.4097 0.9488; 0.0023 0.5173 0.2115; 0.1632 0.7646 0.2184; 0.9929 0.6633 0.4767; 0.1538 0.9341 0.4673; 0.9976 0.5028 0.7312; 0.1595 0.7606 0.7171; 0.0026 0.6751 0.9625; 0.1529 0.9362 0.9728; 0.3329 0.0029 0.2286; 0.5040 0.2407 0.2143; 0.3327 0.1877 0.4485; 0.5239 0.4053 0.4587; 0.3323 0.9902 0.7151; 0.5056 0.2408 0.7234; 0.3186 0.1688 0.9985; 0.5046 0.4241 0.9831; 0.3404 0.4847 0.2306; 0.5060 0.7647 0.2201; 0.3509 0.6688 0.4535; 0.5054 0.9101 0.4815; 0.3286 0.4947 0.7082; 0.5123 0.7468 0.7167; 0.3489 0.6563 0.9842; 0.4920 0.9001 0.9613; 0.6650 0.9955 0.2414; 0.8269 0.2323 0.2260; 0.6667 0.1616 0.4784; 0.8351 0.4149 0.4697; 0.6686 0.9948 0.7048; 0.8297 0.2511 0.7140; 0.6776 0.1595 0.9636; 0.8215 0.4081 0.9741; 0.6562 0.4923 0.2211; 0.8481 0.7636 0.2376; 0.6718 0.6629 0.4663; 0.8340 0.9168 0.4701; 0.6800 0.5038 0.7185; 0.8357 0.7548 0.7061; 0.6656 0.6588 0.9696; 0.8372 0.9247 0.9732"}}, "run_times": ["one route's r²SCAN+rVV10 relaxations and elastic bands in our DFT code, with starts and steps from PET-MAD (96 atoms): 831 s on 8 vCPUs (AMD EPYC 9755).", "a search for paths with PET-MAD, and its r²SCAN+rVV10 saddles in our DFT code, 2 runs (96 atoms): 2,857 to 7,936 s each on 16 vCPUs (AMD EPYC 9755).", "r²SCAN+rVV10 single points in our DFT code, with a search for lower electronic states and Bader charges (96 atoms): 678 s on 8 vCPUs (AMD EPYC 9755).", "the phases, bands and saddle relaxed again in r²SCAN, in our DFT code, with steps from PET-MAD (96 atoms): 591 s on 8 vCPUs (AMD EPYC 9755).", "r²SCAN single points in our DFT code, with a search for lower electronic states (96 atoms): 256 s on 8 vCPUs (AMD EPYC 9755).", "the phases, bands and saddle relaxed again in PBEsol, in our DFT code, with steps from PET-MAD (96 atoms): 452 s on 8 vCPUs (AMD EPYC 9755).", "PBEsol single points in our DFT code, with a search for lower electronic states (96 atoms): 78 s on 8 vCPUs (AMD EPYC 9755).", "the phases, bands and saddle relaxed again in LDA, in our DFT code, with steps from PET-MAD (96 atoms): 639 s on 8 vCPUs (AMD EPYC 9755).", "LDA single points in our DFT code, with a search for lower electronic states (96 atoms): 54 s on 8 vCPUs (AMD EPYC 9755).", "HSE06 single points in our DFT code, with a search for lower electronic states (96 atoms): 29 s on one H100.", "r²SCAN+rVV10 single points in our DFT code, with a search for lower electronic states and Berry phases (96 atoms): 433 s on 8 vCPUs (AMD EPYC 9755).", "r²SCAN single points in our DFT code, with a search for lower electronic states and Berry phases (96 atoms): 531 s on 8 vCPUs (AMD EPYC 9755).", "PBEsol single points in our DFT code, with a search for lower electronic states and Berry phases (96 atoms): 163 s on 8 vCPUs (AMD EPYC 9755).", "LDA single points in our DFT code, with a search for lower electronic states and Berry phases (96 atoms): 114 s on 8 vCPUs (AMD EPYC 9755)."]}